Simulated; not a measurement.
{"formula": "Cd(SH)Cl", "space_group": "Pmn2_1", "property": "relaxed structure and formation energy", "method": {"name": "r²SCAN", "program": "dft", "known_error": "On compounds other than oxides and halides in our tests, it missed measured formation enthalpies by 0.06 eV per atom and volumes by 1.6% on average. Its competing phases and elements may have used any of our builds. Put on one zero, their energies agreed within 0.13 meV per atom in nine of ten, but about one magnetic run in fifty ended in another state."}, "notes": ["A learned potential took the relaxation's first steps, and DFT finished it. No distortion of lower symmetry was looked for, except any that an order of spins or orbitals brings, so the crystal may be unstable against one.", "The hull is built from a list of measured and predicted phases of these elements, in the same method. Most of those were relaxed by a learned potential and then loosely by DFT, which in a few left the potential's cell as it was.", "The formation energy leaves out zero-point energy, which matters with so much hydrogen.", "The formation energy is relative to hcp Cd, H₂ molecules, orthorhombic S₈ and Cl₂ molecules.", "Our list of phases has no other structure of this formula, so none was compared.", "The gap in r²SCAN is typically 20 to 30% too narrow, by our tests."], "structure": {"cell": {"a": 3.972, "b": 6.561, "c": 6.05}, "sites": [["Cd", "2a", 0, 0.2404, 0], ["H", "2a", 0, 0.7766, 0.1002], ["S", "2a", 0, 0.9134, 0.2668], ["Cl", "2a", 0, 0.5829, 0.7413]], "relaxed_in": "r²SCAN", "before_relaxation": {"source": "a calculated one, made by putting other elements into a structure from the Materials Project or the Crystallography Open Database and relaxing it with the learned potential PET-OMat", "space_group": "Pmn2_1", "cell": {"a": 4.052, "b": 6.622, "c": 6.091}, "sites": [["Cd", "2a", 0, 0.2386, 0], ["H", "2a", 0, 0.7754, 0.1055], ["S", "2a", 0, 0.9131, 0.2706], ["Cl", "2a", 0, 0.5863, 0.744]]}}, "values": {"formation_energy_eV_per_atom": -0.796, "energy_above_hull_meV_per_atom": 0, "cohesive_energy_eV_per_atom": 2.71, "band_gap_eV": 2.34, "gap_is_direct": false, "least_direct_gap_eV": 2.45, "density_g_per_cm3": 3.81, "volume_Å3_per_atom": 19.71, "magnetic_order": "none", "dimensions_of_bonding": 3, "is_polar": true, "nearest_neighbours_Å": {"H–S": 1.35, "H–Cl": 2.52, "Cd–S": 2.64}, "neighbours": {"Cd": "3 S (2 at 2.64 and 1 at 2.68 Å) and 3 Cl (2 at 2.72 and 1 at 2.74 Å) [CdS₃Cl₃ octahedron, angles 84 to 98°]", "H": "1 S at 1.35 Å, facing 1 Cl at 2.52 Å (S–H···Cl 169°)", "S": "1 H at 1.35 Å and 3 Cd (2 at 2.64 and 1 at 2.68 Å)", "Cl": "1 H at 2.52 Å (bonded to another atom) and 3 Cd (2 at 2.72 and 1 at 2.74 Å)"}, "shortest_distances_of_other_pairs_Å": {"Cd–Cd": 3.97}, "lowest_mixture_of_other_formulas": [{"formula": "CdCl2", "space_group": "R-3m", "share_of_atoms": 0.375, "formation_energy_eV_per_atom": -1.378, "structure_is_from": "the Materials Project"}, {"formula": "H2S", "space_group": "Pbcm", "share_of_atoms": 0.375, "formation_energy_eV_per_atom": -0.171, "structure_is_from": "the Materials Project"}, {"formula": "CdS", "space_group": "P6_3mc", "share_of_atoms": 0.25, "formation_energy_eV_per_atom": -0.81, "structure_is_from": "the Materials Project"}], "energy_above_that_mixture_meV_per_atom": -13}, "notes_on_the_results": {"notes": ["Through its 3 S and 3 Cl, Cd shares edges with 2 Cd, and corners with 8 Cd (Cd–S/Cl–Cd 129 to 131°).", "The relaxed crystal is itself among the listed phases, one from our own calculations.", "No moments survive from a start with parallel spins.", "The band gap is indirect, from the zone-boundary point k = (0, 0.5, 0) to Γ. The least direct gap lies at Γ. Here k is in the reciprocal axes of the conventional cell."]}, "run_times": {"relaxation_and_ground_state": ["r²SCAN single point, 2 runs (8 atoms): 8 s (240 k-points) and 10 s (60 k-points, spin-polarised) on 4 vCPUs (AMD EPYC).", "r²SCAN relaxation (8 atoms, 60 k-points, 5 steps): 11 s on 4 vCPUs (AMD EPYC).", "r²SCAN single point with band energies, 2 runs (8 atoms, 60 k-points): 7 s (bands at 8 k-points) and 12 s (bands at 88 k-points) on 4 vCPUs (AMD EPYC).", "Together these used 3.2 vCPU-minutes."]}}